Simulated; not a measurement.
{"formula": "YFeCo2", "space_group": "R-3m", "property": "magnetic ground state among collinear orders", "method": {"name": "r²SCAN", "program": "dft", "known_error": "On metals of V to Ni other than oxides and halides in our tests, it told rightly whether a magnet has a net moment or is an antiferromagnet in 82 of 96, made strong magnets' net moments 14% too large on average, and gave moments to 13 of 22 that have no magnetic order. Its competing phases and elements may have used any of our builds. Put on one zero, their energies agreed within 0.13 meV per atom in nine of ten, but about one magnetic run in fifty ended in another state."}, "notes": ["The moments are spins alone, and a site's is that within a sphere whose radius is about 0.4 of its atom's shortest bond.", "A label such as Y1 counts that element's sites, in the structure's order.", "Moments that are too large can reverse the polarisation's sign, as they do in iron.", "r²SCAN puts the magnetic metals Cr, Fe and Co too low in energy beside many of their compounds, so one that has been made can seem unstable, most of all where that element is among its competing phases.", "In our tests r²SCAN made most magnetic metals' net moments too large, a few by over half. A weak moment can be several times too large, and even a large one may not be real."], "caution": "Some of these results are doubtful; see the notes after them.", "structure": {"cell": {"a": 5.132, "c": 23.545}, "sites": [["Y", "3a", 0, 0, 0], ["Y", "6c", 0, 0, 0.142], ["Fe", "3b", 0, 0, 0.5], ["Fe", "6c", 0, 0, 0.3331], ["Co", "18h", 0.167, 0.833, 0.2519]], "relaxed_in": "r²SCAN", "starting_structure": "a calculated one from the Open Quantum Materials Database"}, "values": {"magnetic_order": "ferromagnetic", "kind_of_order_is_decided_in_this_method": true, "net_moment_μB_per_formula_unit": 4.85, "magnetisation_T": 0.95, "site_moments_μB": {"Y1": -0.3, "Y2": -0.37, "Fe1": 2.65, "Fe2": 2.84, "Co": 1.64}, "spin_polarisation_at_fermi_level_percent": -57, "list_of_orders": [{"order": "parallel spins", "energy_meV_per_magnetic_atom": 0}, {"order": "spins opposed in 1/6 of the Co–Fe2 pairs at 2.42 Å, none of the Co–Fe1 pairs at 2.49 Å and none of the Fe1–Fe2 pairs at 3.93 Å", "energy_meV_per_magnetic_atom": 100}, {"order": "spins opposed in half of the Co–Fe2 pairs at 2.42 Å, none of the Co–Fe1 pairs at 2.49 Å and all of the Fe1–Fe2 pairs at 3.93 Å", "energy_meV_per_magnetic_atom": 158}, {"order": "spins opposed in all of the Co–Fe2 pairs at 2.42 Å, none of the Co–Fe1 pairs at 2.49 Å and all of the Fe1–Fe2 pairs at 3.93 Å", "energy_meV_per_magnetic_atom": 265}]}, "ground_state": {"method": "r²SCAN", "program": "dft", "energy_above_hull_meV_per_atom": 49}, "notes_on_the_results": {"notes": ["By their coarse meshes of k-points, the list's energies can be several meV off.", "The polarisation is averaged over about 0.1 eV, and is negative since it favours the minority spin.", "The opposed moments on Y are too small to count in the order's name, and over 0.5 μB they would make it ferrimagnetic.", "This is the lowest state found from 14 collinear starts. The list's distances and energies, per Fe or Co atom, are from rougher runs with fewer k-points, on the structure relaxed from parallel spins. With the two compared states relaxed and with the full k-points, the best other state lies 80 meV per Fe or Co atom higher. The list leaves out further states, from +163 up."]}}